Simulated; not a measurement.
{"formula": "ZrNb3Zn8", "space_group": "P3m1", "property": "relaxed structure and formation energy", "method": {"name": "r²SCAN", "program": "dft", "known_error": "On alloys and other crystals with few anions or none in our tests, it missed measured formation enthalpies by 0.05 eV per atom and volumes by 1.5% on average. Its competing phases and elements may have used any of our builds. Put on one zero, their energies agreed within 0.13 meV per atom in nine of ten, but about one magnetic run in fifty ended in another state."}, "notes": ["A learned potential took the relaxation's first steps, and DFT finished it. No distortion of lower symmetry was looked for, except any that an order of spins or orbitals brings, so the crystal may be unstable against one.", "The hull is built from a list of measured and predicted phases of these elements, in the same method. Most of those were relaxed by a learned potential and then loosely by DFT, which in a few left the potential's cell as it was.", "In our tests the cohesive energies of 22 transition metals missed by 0.4 eV per atom on average, and a compound carries its elements' errors in proportion.", "The states at the Fermi level are averaged over about 0.1 eV.", "A label such as Nb1 counts that element's sites, in the structure's order.", "The formation energy is relative to ω-Zr (lower in r²SCAN than its usual form), bcc Nb and hcp Zn.", "Our list of phases has no other structure of this formula, so none was compared.", "r²SCAN can give a metal moments that are too large, or that the real one lacks, and can choose the wrong order."], "structure": {"cell": {"a": 5.077, "c": 8.173}, "sites": [["Zr", "1a", 0, 0, 0], ["Nb", "1a", 0, 0, 0.3679], ["Nb", "1b", "1/3", "2/3", 0.5013], ["Nb", "1b", "1/3", "2/3", 0.8591], ["Zn", "1c", "2/3", "1/3", 0.4322], ["Zn", "1c", "2/3", "1/3", 0.9309], ["Zn", "3d", 0.4942, 0.5058, 0.1874], ["Zn", "3d", 0.8386, 0.1614, 0.6778]], "relaxed_in": "r²SCAN", "before_relaxation": {"source": "a calculated one from the Alexandria database", "space_group": "P3m1", "cell": {"a": 5.131, "c": 8.21}, "sites": [["Zr", "1a", 0, 0, 0], ["Nb", "1a", 0, 0, 0.3687], ["Nb", "1b", "1/3", "2/3", 0.5001], ["Nb", "1b", "1/3", "2/3", 0.8529], ["Zn", "1c", "2/3", "1/3", 0.4308], ["Zn", "1c", "2/3", "1/3", 0.9298], ["Zn", "3d", 0.4937, 0.5063, 0.1841], ["Zn", "3d", 0.8389, 0.1611, 0.6783]]}}, "values": {"formation_energy_eV_per_atom": -0.244, "energy_above_hull_meV_per_atom": 24, "cohesive_energy_eV_per_atom": 3.31, "band_gap_eV": 0.0, "states_at_fermi_level_per_eV_per_atom": 0.47, "unenhanced_sommerfeld_coefficient_mJ_per_K2_per_mol_of_atoms": 1.12, "density_g_per_cm3": 8.13, "volume_Å3_per_atom": 15.2, "magnetic_order": "antiferromagnetic", "kind_of_order_is_decided_in_this_method": true, "net_moment_μB_per_formula_unit": 0.0, "dimensions_of_bonding": 3, "is_polar": true, "nearest_neighbours_Å": {"Zn–Zn": 2.45, "Nb–Zn": 2.9, "Nb–Nb": 2.92, "Zr–Zn": 2.96}, "neighbours": {"Zr": "12 Zn (6 at 2.96, 3 at 2.98 and 3 at 2.99 Å) and 4 Nb (1 at 3.01 and 3 at 3.15 Å)", "Nb1": "12 Zn (3 at 2.90, 6 at 2.94 and 3 at 2.98 Å), 1 Zr at 3.01 Å and 3 Nb at 3.13 Å", "Nb2": "12 Zn (6 at 2.92, 3 at 2.93 and 3 at 2.99 Å) and 4 Nb (1 at 2.92 and 3 at 3.13 Å)", "Nb3": "1 Nb at 2.92 Å, 12 Zn (6 at 2.94, 3 at 2.99 and 3 at 3.03 Å) and 3 Zr at 3.15 Å", "Zn1": "6 Zn at 2.51 Å and 6 Nb (3 at 2.98 and 3 at 2.99 Å) [icosahedron]", "Zn2": "6 Zn (3 at 2.56 and 3 at 2.59 Å), 3 Zr at 2.98 Å and 3 Nb at 2.99 Å [icosahedron]", "Zn3": "6 Zn at 2.45 to 2.63 Å, 4 Nb (1 at 2.93, 2 at 2.94 and 1 at 3.03 Å) and 2 Zr at 2.96 Å [icosahedron]", "Zn4": "6 Zn at 2.46 to 2.62 Å, 5 Nb (1 at 2.90, 2 at 2.92 and 2 at 2.94 Å) and 1 Zr at 2.99 Å [icosahedron]"}, "lowest_mixture_of_other_formulas": [{"formula": "NbZn2", "space_group": "P6_3/mmc", "share_of_atoms": 0.75, "formation_energy_eV_per_atom": -0.232, "structure_is_from": "the Materials Project"}, {"formula": "ZrZn2", "space_group": "Fd-3m", "share_of_atoms": 0.25, "formation_energy_eV_per_atom": -0.374, "structure_is_from": "the Materials Project"}], "energy_above_that_mixture_meV_per_atom": 24}, "run_times": {"relaxation_and_ground_state": ["The learned potential PET-MAD, first guess at the structure, which DFT may not use (12 atoms): 12 s on 4 vCPUs (AMD EPYC).", "r²SCAN single point, 4 runs (12 atoms): from 27 s (75 k-points, spin-polarised) to 35 s (288 k-points, spin-polarised, light settings) on 4 vCPUs, summing to 2.0 min.", "r²SCAN single point, 8 runs (spin-polarised): from 22 s (12 atoms, 576 k-points) to 6.0 min (24 atoms, 144 k-points, light settings) on 16 vCPUs (AMD EPYC), summing to 12 min.", "r²SCAN relaxation, 3 runs (spin-polarised): from 25 s (12 atoms, 288 k-points, 5 steps) to 88 s (24 atoms, 288 k-points, 6 steps) on 16 vCPUs, summing to 2.7 min.", "r²SCAN single point with band energies (24 atoms, 288 k-points, bands at 95 k-points, spin-polarised): 2.0 min on 16 vCPUs (AMD EPYC).", "Together these used 4.5 vCPU-hours."]}}